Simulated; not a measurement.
{"formula": "Ba3ZnON2", "space_group": "P4/mmm", "property": "point defect", "of": {"defect": "Ba vacancy", "site": ["Ba", "1a", 0, 0, 0]}, "method": {"name": "HSE06 supercell at one k-point, with the atoms held where r²SCAN left them after a search in PBEsol, and corrected for its size", "program": "VASP 6.6.1, with our DFT code for the band gap and the permittivities, and pydefect 0.10.1 for the correction"}, "notes": ["Charges from +2 to −2 were calculated, in a supercell of 56 atoms whose images lie 11.6 Å apart. There, at one mean-value k-point, away from Γ, VASP relaxed eleven defect structures with PBEsol, and then, with r²SCAN, the best at each charge that the defect held. A relaxation stops, often at its first step in the second functional, once it is predicted to gain under 4 meV more in the first or 8 meV in the second, and that gain is counted. One that runs out of steps may have up to 50 meV left. The size correction (after Kumagai and Oba) uses a static permittivity of 53 to 56 by axis. Of two sites it is on the one that is lowest at a charge of −2, by 0.83 eV in PBEsol. Its other charges were started only there, and on another site its levels may differ.", "At a charge of 0 or above, the vacancy's holes can bond the anions around it in many ways. So further starting structures brought those anions together, or moved one towards the empty site. The most promising new structures, if any, were also relaxed in r²SCAN, and count where it finds them clearly lower. A still lower one isn't ruled out.", "A shallow level's depth isn't the hybrid's own, since the model takes its mass and permittivity from the study in r²SCAN."], "caution": "Some of these results are doubtful; see the notes after them.", "structure": {"cell": {"a": 4.107, "c": 9.167}, "sites": [["Ba", "1a", 0, 0, 0], ["Ba", "2h", 0.5, 0.5, 0.2818], ["Zn", "1b", 0, 0, 0.5], ["O", "1c", 0.5, 0.5, 0], ["N", "2g", 0, 0, 0.3011]], "relaxed_in": "r²SCAN", "starting_structure": "a calculated one from the Materials Project"}, "values": {"host_band_gap_eV": 1.29, "stable_charges": [0, -1, -2], "transition_levels": [{"charges": "0/-1", "above_valence_band_eV": 0.0, "below_conduction_band_eV": 1.29, "kind": "shallow acceptor"}, {"charges": "-1/-2", "above_valence_band_eV": 0.01, "below_conduction_band_eV": 1.28, "kind": "shallow acceptor"}]}, "ground_state": {"method": "r²SCAN", "program": "our DFT code", "energy_above_hull_meV_per_atom": 9, "magnetic_order": "none"}, "notes_on_the_results": {"notes": ["VASP then ran HSE06 on two of the defect's structures and on the perfect cell, with the atoms held. Those are the states that were stable in r²SCAN or might become so, and the hybrid hasn't tested any other charge. The valence-band top is the perfect cell's highest level, moved by r²SCAN's step from its k-point to the true top, and the gap of 1.3 eV is HSE06's by our DFT code.", "As the Fermi level rises through the gap, the defect's charge goes from 0 to −1, then −2. (0/−1) is shallow: no deeper state of its hole was found, and a hydrogen-like model with a calculated band mass of 0.77 free-electron masses binds it by under 0.01 eV. (−1/−2) is shallow: no deeper state of its hole was found, and a hydrogen-like model with a calculated band mass of 0.77 free-electron masses binds it by roughly 0.014 eV. No positive state was found to be stable in the gap.", "Counting from the valence-band top, the study from r²SCAN's energies, in the same gap, has (0/−1) shallow, under 0.01 eV from the valence-band top by a hydrogen-like model; (−1/−2) shallow, about 0.014 eV from the valence-band top by a hydrogen-like model.", "At a charge of −2, its 2 nearest N (at first 2.76 Å away) move about 0.2 Å outwards, and its 4 nearest O (at first 2.90 Å away) move about 0.25 Å outwards.", "In HSE06 some of the charge is in a band at a charge of −1, so that state is left out.", "These further numbers aren't settled. A state at a charge of −1 isn't counted, since some of the charge is in a band. If it is counted, then by HSE06's own states, at −1 and −2, (−1/−2) lies 0.04 eV inside the valence band. The energy of so spread a hole depends on the cell. At its one k-point, the perfect crystal's highest filled level lies 0.25 eV below the valence-band top, and the hole gains up to 0.11 eV by exchange with itself.", "The remaining notes are on the crystal's structure and ground state.", "At its size, the gap in r²SCAN is typically 20 to 40% too narrow, by our tests, and can be under half the real one."], "on_the_method": {"known_error": "This sort of defect wasn't checked systematically, but donors' levels deeper than 0.1 eV were 0.3 eV from measured ones on average, and anion vacancies' 0.5 eV."}}, "run_times": {"this_property": ["Our DFT code, r²SCAN single point (7 atoms, 64 k-points): 7 s on 4 vCPUs (Intel Xeon).", "Our DFT code, HSE06 single point with band energies (7 atoms, 147 k-points, bands at 2 k-points): 57 s on 16 vCPUs (Intel Xeon).", "Our DFT code, r²SCAN single point with band energies (7 atoms, 128 k-points, bands at 4 k-points): 9 s on 4 vCPUs (Intel Xeon).", "Our DFT code, r²SCAN DFPT Γ-point phonons, permittivity and Born charges with their ground state (7 atoms, 256 k-points, further k-points of its own for the field's response): 50 s on 16 vCPUs (AMD EPYC).", "Our DFT code, r²SCAN DFPT Γ-point phonons with their ground state (7 atoms, 968 k-points): 51 s on 16 vCPUs (AMD EPYC).", "pydefect, finite-size charge corrections, 9 runs: 2 to 3 s each on 4 vCPUs, summing to 23 s.", "Its runs, timed or not, include those on the perfect crystal, and the semilocal search for the defect's structures."]}}